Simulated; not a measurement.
{"series": "The Ca–Tl system: Hall coefficients", "what_changes": "the structure, and the share of Tl where the formulas differ", "about": "These values are gathered from the members' own records, and the series may have further members that aren't given here. A pair of members is compared in the methods that have both. The methods disagree on it if two put it in opposite orders, each by more than any stated margin, and it's otherwise too close to tell if one is within that margin. Signs are counted likewise. A percentage is null where the mean size is within the margin. Agreement between methods doesn't show that they're right.", "quantities": [{"quantity": "the mean weak-field Hall coefficient at 295 K, for equal mean free paths, in 1e-10 m³/C", "methods_and_checks": ["Plane-wave PAW DFT, on perfect crystals at zero pressure, some of which may really be disordered, or stable only at another pressure or temperature. The main method is r²SCAN. Every method takes the main one's 0 K lattice. The transport is semiclassical, and the scattering isn't calculated: all states are assumed to have equal paths. The mean is a third of the Hall tensor's trace, and is negative for electrons. Our Hall coefficients missed their lab check, which was fixed beforehand for equal paths. In 15 nonmagnetic compounds at room temperature, two of them silicides and none an aluminide, the main method's differed from the measured ones by a median 59%, with one sign wrong, and 5 of 14 elements' signs were wrong too. For equal times the compounds' differed by 57%, with no sign wrong. With the phonons' own scattering they differed by 39%, with no sign wrong, in the 14 that gave a value. Most of the measurements are of films or were read off figures, and three doubtful ones were left out. Other studies of three of our worst misses, which we looked for only afterwards, differ from those used by up to tenfold and lie nearer to ours, so these figures may overstate our errors up to twofold."], "members": [{"member": "CaTl (Pm-3m)", "r²SCAN": 0.476, "PBEsol": 0.018, "LAK": 0.492, "HSE06": 0.07, "r²SCAN with spin–orbit coupling": 0.146}, {"member": "Ca3Tl5 (Cmcm)", "note": "In HSE06 the program warned of a possible lower state, with a gap or unpaired spins, though true metals can get that warning too. None was searched for. For a field along at least one axis, the Hall coefficient's sign depends on the scattering. In r²SCAN its bands' parts of the mean Hall coefficient for equal paths nearly cancel, so unequal scattering could change even its sign.", "r²SCAN": -1.32, "PBEsol": -0.192, "LAK": -1.19, "HSE06": -1.27, "r²SCAN with spin–orbit coupling": 3.81}, {"member": "CaTl3 (Pm-3m)", "note": "In r²SCAN its bands' parts of the mean Hall coefficient for equal paths nearly cancel, so unequal scattering could change even its sign.", "r²SCAN": -1.35, "PBEsol": -1.06, "LAK": -1.3, "HSE06": -1.44, "r²SCAN with spin–orbit coupling": -2.48}], "agreement": {"margin": 0.05, "all methods": {"on_each_member's_sign": {"agree": 1, "disagree": 1, "too_close_to_tell": 1}, "on_each_pair's_order": {"agree": 1, "disagree": 1, "too_close_to_tell": 1}}, "PBEsol against r²SCAN": {"on_each_member's_sign": {"agree": 2, "disagree": 0, "too_close_to_tell": 1}, "on_each_pair's_order": {"agree": 2, "disagree": 0, "too_close_to_tell": 1}, "mean_difference": 0.32, "mean_absolute_difference_as_percent_of_the_mean_size": 59.6, "mean_absolute_difference_in_changes_between_members_as_percent_of_their_mean_size": 86.9}, "LAK against r²SCAN": {"on_each_member's_sign": {"agree": 3, "disagree": 0}, "on_each_pair's_order": {"agree": 2, "disagree": 0, "too_close_to_tell": 1}, "mean_difference": 0.0653, "mean_absolute_difference_as_percent_of_the_mean_size": 6.2, "mean_absolute_difference_in_changes_between_members_as_percent_of_their_mean_size": 6.2}, "HSE06 against r²SCAN": {"on_each_member's_sign": {"agree": 3, "disagree": 0}, "on_each_pair's_order": {"agree": 2, "disagree": 0, "too_close_to_tell": 1}, "mean_difference": -0.149, "mean_absolute_difference_as_percent_of_the_mean_size": 17.4, "mean_absolute_difference_in_changes_between_members_as_percent_of_their_mean_size": 25.0}, "r²SCAN with spin–orbit coupling against r²SCAN": {"on_each_member's_sign": {"agree": 2, "disagree": 1}, "on_each_pair's_order": {"agree": 1, "disagree": 1, "too_close_to_tell": 1}, "mean_difference": 1.22, "mean_absolute_difference_as_percent_of_the_mean_size": 209.5, "mean_absolute_difference_in_changes_between_members_as_percent_of_their_mean_size": 342.8}}}, {"quantity": "the mean weak-field Hall coefficient at 295 K, for equal relaxation times, in 1e-10 m³/C", "methods_and_checks": ["Plane-wave PAW DFT, on perfect crystals at zero pressure, some of which may really be disordered, or stable only at another pressure or temperature. The main method is r²SCAN. Every method takes the main one's 0 K lattice. The transport is semiclassical, and the scattering isn't calculated: all states are assumed to have equal times. The mean is a third of the Hall tensor's trace, and is negative for electrons. Our Hall coefficients missed their lab check, which was fixed beforehand for equal paths. In 15 nonmagnetic compounds at room temperature, two of them silicides and none an aluminide, the main method's differed from the measured ones by a median 59%, with one sign wrong, and 5 of 14 elements' signs were wrong too. For equal times the compounds' differed by 57%, with no sign wrong. With the phonons' own scattering they differed by 39%, with no sign wrong, in the 14 that gave a value. Most of the measurements are of films or were read off figures, and three doubtful ones were left out. Other studies of three of our worst misses, which we looked for only afterwards, differ from those used by up to tenfold and lie nearer to ours, so these figures may overstate our errors up to twofold."], "members": [{"member": "CaTl (Pm-3m)", "r²SCAN": 0.367, "PBEsol": 0.454, "LAK": 0.32, "HSE06": 0.306, "r²SCAN with spin–orbit coupling": -0.145}, {"member": "Ca3Tl5 (Cmcm)", "note": "In HSE06 the program warned of a possible lower state, with a gap or unpaired spins, though true metals can get that warning too. None was searched for. For a field along at least one axis, the Hall coefficient's sign depends on the scattering. In r²SCAN its bands' parts of the mean Hall coefficient for equal paths nearly cancel, so unequal scattering could change even its sign.", "r²SCAN": -1.14, "PBEsol": -0.602, "LAK": -1.49, "HSE06": -1.41, "r²SCAN with spin–orbit coupling": 4.61}, {"member": "CaTl3 (Pm-3m)", "note": "In r²SCAN its bands' parts of the mean Hall coefficient for equal paths nearly cancel, so unequal scattering could change even its sign.", "r²SCAN": -1.18, "PBEsol": -0.938, "LAK": -1.21, "HSE06": -1.14, "r²SCAN with spin–orbit coupling": -3.6}], "agreement": {"margin": 0.05, "all methods": {"on_each_member's_sign": {"agree": 1, "disagree": 2}, "on_each_pair's_order": {"agree": 1, "disagree": 2}}, "PBEsol against r²SCAN": {"on_each_member's_sign": {"agree": 3, "disagree": 0}, "on_each_pair's_order": {"agree": 2, "disagree": 0, "too_close_to_tell": 1}, "mean_difference": 0.289, "mean_absolute_difference_as_percent_of_the_mean_size": 32.3, "mean_absolute_difference_in_changes_between_members_as_percent_of_their_mean_size": 29.2}, "LAK against r²SCAN": {"on_each_member's_sign": {"agree": 3, "disagree": 0}, "on_each_pair's_order": {"agree": 2, "disagree": 0, "too_close_to_tell": 1}, "mean_difference": -0.142, "mean_absolute_difference_as_percent_of_the_mean_size": 15.9, "mean_absolute_difference_in_changes_between_members_as_percent_of_their_mean_size": 20.7}, "HSE06 against r²SCAN": {"on_each_member's_sign": {"agree": 3, "disagree": 0}, "on_each_pair's_order": {"agree": 2, "disagree": 0, "too_close_to_tell": 1}, "mean_difference": -0.097, "mean_absolute_difference_as_percent_of_the_mean_size": 13.8, "mean_absolute_difference_in_changes_between_members_as_percent_of_their_mean_size": 20.0}, "r²SCAN with spin–orbit coupling against r²SCAN": {"on_each_member's_sign": {"agree": 1, "disagree": 2}, "on_each_pair's_order": {"agree": 1, "disagree": 1, "too_close_to_tell": 1}, "mean_difference": 0.939, "mean_absolute_difference_as_percent_of_the_mean_size": 323.1, "mean_absolute_difference_in_changes_between_members_as_percent_of_their_mean_size": 528.1}}}, {"quantity": "the mean weak-field Hall coefficient at 295 K, for the phonons' own scattering, in 1e-10 m³/C", "methods_and_checks": ["Plane-wave PAW DFT, on perfect crystals at zero pressure, some of which may really be disordered, or stable only at another pressure or temperature. The main method is r²SCAN. The linearised Boltzmann equation was solved at 295 K, at each functional's own 0 K lattice and without spin–orbit coupling, with harmonic phonons and their couplings from density-functional perturbation theory. It leaves out thermal expansion, anharmonicity, defects and all other scattering. The mean is a third of the Hall tensor's trace, and is negative for electrons. Our Hall coefficients missed their lab check, which was fixed beforehand for equal paths. In 15 nonmagnetic compounds at room temperature, two of them silicides and none an aluminide, the main method's differed from the measured ones by a median 59%, with one sign wrong, and 5 of 14 elements' signs were wrong too. For equal times the compounds' differed by 57%, with no sign wrong. With the phonons' own scattering they differed by 39%, with no sign wrong, in the 14 that gave a value. Most of the measurements are of films or were read off figures, and three doubtful ones were left out. Other studies of three of our worst misses, which we looked for only afterwards, differ from those used by up to tenfold and lie nearer to ours, so these figures may overstate our errors up to twofold."], "members": [{"member": "CaTl (Pm-3m)", "note": "In RPBE the program puts the Hall tensor's numerical error at over 5%.", "r²SCAN": 0.431, "PBEsol": 0.829, "RPBE": 0.141}, {"member": "CaTl3 (Pm-3m)", "r²SCAN": -0.837, "PBEsol": -0.512, "RPBE": -1.08}], "agreement": {"margin": 0.05, "all methods": {"on_each_member's_sign": {"agree": 2, "disagree": 0}, "on_each_pair's_order": {"agree": 1, "disagree": 0}}, "PBEsol against r²SCAN": {"on_each_member's_sign": {"agree": 2, "disagree": 0}, "on_each_pair's_order": {"agree": 1, "disagree": 0}, "mean_difference": 0.361, "mean_absolute_difference_as_percent_of_the_mean_size": 57.0, "mean_absolute_difference_in_changes_between_members_as_percent_of_their_mean_size": 5.8}, "RPBE against r²SCAN": {"on_each_member's_sign": {"agree": 2, "disagree": 0}, "on_each_pair's_order": {"agree": 1, "disagree": 0}, "mean_difference": -0.267, "mean_absolute_difference_as_percent_of_the_mean_size": 42.0, "mean_absolute_difference_in_changes_between_members_as_percent_of_their_mean_size": 3.7}}}, {"quantity": "the transverse magnetoresistance at 295 K, in 10 T and for a path of 10 nm, in %", "methods_and_checks": ["Plane-wave PAW DFT, on perfect crystals at zero pressure, some of which may really be disordered, or stable only at another pressure or temperature. The main method is r²SCAN. Every method takes the main one's 0 K lattice. The transport is semiclassical, and the scattering isn't calculated: all states are assumed to have equal paths. It's a mean over three axes at right angles, and has no lab check."], "members": [{"member": "CaTl (Pm-3m)", "r²SCAN": 1.4, "PBEsol": 1.5, "LAK": 1.4, "HSE06": 1.6, "r²SCAN with spin–orbit coupling": 0.72}, {"member": "Ca3Tl5 (Cmcm)", "note": "In HSE06 the program warned of a possible lower state, with a gap or unpaired spins, though true metals can get that warning too. None was searched for.", "r²SCAN": 4.3, "PBEsol": 4.9, "LAK": 4.1, "HSE06": 4.5, "r²SCAN with spin–orbit coupling": 4.2}, {"member": "CaTl3 (Pm-3m)", "r²SCAN": 2.2, "PBEsol": 2.2, "LAK": 2.2, "HSE06": 2.3, "r²SCAN with spin–orbit coupling": 1.1}], "agreement": {"margin": 0.01, "all methods": {"on_each_member's_sign": {"agree": 3, "disagree": 0}, "on_each_pair's_order": {"agree": 3, "disagree": 0}}, "PBEsol against r²SCAN": {"on_each_member's_sign": {"agree": 3, "disagree": 0}, "on_each_pair's_order": {"agree": 3, "disagree": 0}, "mean_difference": 0.233, "mean_absolute_difference_as_percent_of_the_mean_size": 8.9, "mean_absolute_difference_in_changes_between_members_as_percent_of_their_mean_size": 20.7}, "LAK against r²SCAN": {"on_each_member's_sign": {"agree": 3, "disagree": 0}, "on_each_pair's_order": {"agree": 3, "disagree": 0}, "mean_difference": -0.0667, "mean_absolute_difference_as_percent_of_the_mean_size": 2.5, "mean_absolute_difference_in_changes_between_members_as_percent_of_their_mean_size": 6.9}, "HSE06 against r²SCAN": {"on_each_member's_sign": {"agree": 3, "disagree": 0}, "on_each_pair's_order": {"agree": 3, "disagree": 0}, "mean_difference": 0.167, "mean_absolute_difference_as_percent_of_the_mean_size": 6.3, "mean_absolute_difference_in_changes_between_members_as_percent_of_their_mean_size": 3.4}, "r²SCAN with spin–orbit coupling against r²SCAN": {"on_each_member's_sign": {"agree": 3, "disagree": 0}, "on_each_pair's_order": {"agree": 3, "disagree": 0}, "mean_difference": -0.627, "mean_absolute_difference_as_percent_of_the_mean_size": 23.8, "mean_absolute_difference_in_changes_between_members_as_percent_of_their_mean_size": 34.5}}}]}